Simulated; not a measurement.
{"formula": "PN2H", "space_group": "P2/c", "property": "infrared spectrum", "method": {"name": "r²SCAN, from the harmonic vibrations at Γ and the Born charges", "program": "dft", "known_error": "In our tests of r²SCAN on 200 measured infrared and Raman lines of 41 crystals, half of the frequencies were within 1.6% and nine in ten within 7%, soft ones worst, but no intensity was compared with a measurement."}, "notes": ["By symmetry, the optical modes are 23Ag + 25Bg, seen in Raman spectra alone; and 22Au + 23Bu, seen in infrared spectra alone.", "Only a few kinds of bond are examined in naming a mode's motion, so it may also stretch others.", "The lines are at their harmonic, transverse frequencies. Stability away from Γ wasn't calculated. Intensities are areas, averaged over directions and for a mole of the formula as it's written. A relative one has the largest as 100, and is null where symmetry forbids the line. Brackets give the direction of the field that is absorbed. Only the main shares of the kinetic energy are given.", "Harmonic stretches of bonds to H lie several per cent above the real ones.", "The remaining notes are on the crystal's structure and ground state.", "A real form can lie above another if it is made at high pressure or temperature. DFT can also misrank two forms, as r²SCAN puts rutile above anatase, and hcp Co above bcc.", "The gap in r²SCAN is typically 20 to 30% too narrow, by our tests."], "values": {"infrared_active_lines": 45, "strongest_line_cm-1": 1307, "its_intensity_km_per_mol": 628, "total_intensity_km_per_mol": 4466, "highest_polar_longitudinal_frequency_cm-1": 3495, "lines": [{"frequency_cm-1": 87, "symmetry": "Bg", "relative_intensity": null, "raman_active": true, "kinetic_energy": "N 58%, P 40%"}, {"frequency_cm-1": 125, "symmetry": "Ag", "relative_intensity": null, "raman_active": true, "kinetic_energy": "N 53%, P 46%"}, {"frequency_cm-1": 138, "symmetry": "Bg", "relative_intensity": null, "raman_active": true, "kinetic_energy": "N 57%, P 40%"}, {"frequency_cm-1": 147, "symmetry": "Bg", "relative_intensity": null, "raman_active": true, "kinetic_energy": "N 62%, P 36%"}, {"frequency_cm-1": 162, "symmetry": "Bu (⊥ b)", "relative_intensity": 14, "raman_active": false, "kinetic_energy": "H 74%, N 23%", "motion": "turns NH groups"}, {"frequency_cm-1": 176, "symmetry": "Au (∥ b)", "relative_intensity": 1, "raman_active": false, "kinetic_energy": "N 87%", "motion": "shifts NH groups"}, {"frequency_cm-1": 181, "symmetry": "Ag", "relative_intensity": null, "raman_active": true, "kinetic_energy": "N 57%, P 42%"}, {"frequency_cm-1": 183, "symmetry": "Bu (⊥ b)", "relative_intensity": 2, "raman_active": false, "kinetic_energy": "N 58%, P 36%"}, {"frequency_cm-1": 222, "symmetry": "Bg", "relative_intensity": null, "raman_active": true, "kinetic_energy": "N 85%", "motion": "shifts NH groups"}, {"frequency_cm-1": 240, "symmetry": "Au (∥ b)", "relative_intensity": 3, "raman_active": false, "kinetic_energy": "N 70%, H 16%"}, {"frequency_cm-1": 251, "symmetry": "Bu (⊥ b)", "relative_intensity": 2, "raman_active": false, "kinetic_energy": "N 70%, P 27%"}, {"frequency_cm-1": 268, "symmetry": "Bu (⊥ b)", "relative_intensity": 0, "raman_active": false, "kinetic_energy": "N 87%"}, {"frequency_cm-1": 277, "symmetry": "Ag", "relative_intensity": null, "raman_active": true, "kinetic_energy": "N 72%, P 27%"}, {"frequency_cm-1": 291, "symmetry": "Bg", "relative_intensity": null, "raman_active": true, "kinetic_energy": "N 48%, H 35%, P 17%"}, {"frequency_cm-1": 298, "symmetry": "Ag", "relative_intensity": null, "raman_active": true, "kinetic_energy": "N 81%, P 16%", "motion": "shifts NH groups"}, {"frequency_cm-1": 302, "symmetry": "Bg", "relative_intensity": null, "raman_active": true, "kinetic_energy": "N 42%, P 37%, H 21%"}, {"frequency_cm-1": 317, "symmetry": "Bu (⊥ b)", "relative_intensity": 2, "raman_active": false, "kinetic_energy": "N 66%, H 26%"}, {"frequency_cm-1": 322, "symmetry": "Au (∥ b)", "relative_intensity": 0, "raman_active": false, "kinetic_energy": "N 63%, P 30%"}, {"frequency_cm-1": 326, "symmetry": "Bg", "relative_intensity": null, "raman_active": true, "kinetic_energy": "N 50%, P 47%"}, {"frequency_cm-1": 331, "symmetry": "Bu (⊥ b)", "relative_intensity": 5, "raman_active": false, "kinetic_energy": "H 48%, N 43%"}, {"frequency_cm-1": 361, "symmetry": "Au (∥ b)", "relative_intensity": 0, "raman_active": false, "kinetic_energy": "N 44%, P 37%, H 19%"}, {"frequency_cm-1": 368, "symmetry": "Ag", "relative_intensity": null, "raman_active": true, "kinetic_energy": "N 81%"}, {"frequency_cm-1": 380, "symmetry": "Au (∥ b)", "relative_intensity": 11, "raman_active": false, "kinetic_energy": "N 45%, H 43%"}, {"frequency_cm-1": 383, "symmetry": "Bg", "relative_intensity": null, "raman_active": true, "kinetic_energy": "N 63%, P 24%"}, {"frequency_cm-1": 402, "symmetry": "Ag", "relative_intensity": null, "raman_active": true, "kinetic_energy": "N 73%, P 22%", "motion": "shifts NH groups"}, {"frequency_cm-1": 403, "symmetry": "Au (∥ b)", "relative_intensity": 0, "raman_active": false, "kinetic_energy": "N 71%, P 20%"}, {"frequency_cm-1": 419, "symmetry": "Bu (⊥ b)", "relative_intensity": 9, "raman_active": false, "kinetic_energy": "N 64%, P 33%"}, {"frequency_cm-1": 428, "symmetry": "Au (∥ b)", "relative_intensity": 28, "raman_active": false, "kinetic_energy": "N 53%, H 31%, P 16%"}, {"frequency_cm-1": 430, "symmetry": "Bu (⊥ b)", "relative_intensity": 4, "raman_active": false, "kinetic_energy": "N 43%, P 31%, H 26%"}, {"frequency_cm-1": 434, "symmetry": "Ag", "relative_intensity": null, "raman_active": true, "kinetic_energy": "N 74%, P 22%"}, {"frequency_cm-1": 448, "symmetry": "Bg", "relative_intensity": null, "raman_active": true, "kinetic_energy": "N 63%, P 33%"}, {"frequency_cm-1": 469, "symmetry": "Bg", "relative_intensity": null, "raman_active": true, "kinetic_energy": "N 63%, H 23%"}, {"frequency_cm-1": 477, "symmetry": "Au (∥ b)", "relative_intensity": 9, "raman_active": false, "kinetic_energy": "N 53%, P 29%, H 17%"}, {"frequency_cm-1": 480, "symmetry": "Bu (⊥ b)", "relative_intensity": 21, "raman_active": false, "kinetic_energy": "N 55%, P 31%"}, {"frequency_cm-1": 487, "symmetry": "Ag", "relative_intensity": null, "raman_active": true, "kinetic_energy": "N 47%, P 35%, H 17%"}, {"frequency_cm-1": 513, "symmetry": "Bg", "relative_intensity": null, "raman_active": true, "kinetic_energy": "N 66%, P 31%"}, {"frequency_cm-1": 534, "symmetry": "Ag", "relative_intensity": null, "raman_active": true, "kinetic_energy": "N 43%, H 40%, P 17%"}, {"frequency_cm-1": 536, "symmetry": "Bu (⊥ b)", "relative_intensity": 10, "raman_active": false, "kinetic_energy": "P 50%, N 49%"}, {"frequency_cm-1": 544, "symmetry": "Au (∥ b)", "relative_intensity": 3, "raman_active": false, "kinetic_energy": "N 61%, H 22%, P 17%"}, {"frequency_cm-1": 546, "symmetry": "Ag", "relative_intensity": null, "raman_active": true, "kinetic_energy": "N 40%, H 37%, P 24%"}, {"frequency_cm-1": 565, "symmetry": "Bu (⊥ b)", "relative_intensity": 9, "raman_active": false, "kinetic_energy": "P 52%, N 47%"}, {"frequency_cm-1": 570, "symmetry": "Au (∥ b)", "relative_intensity": 5, "raman_active": false, "kinetic_energy": "N 48%, H 30%, P 22%"}, {"frequency_cm-1": 588, "symmetry": "Ag", "relative_intensity": null, "raman_active": true, "kinetic_energy": "N 55%, H 28%, P 17%"}, {"frequency_cm-1": 588, "symmetry": "Bg", "relative_intensity": null, "raman_active": true, "kinetic_energy": "P 53%, N 43%"}, {"frequency_cm-1": 606, "symmetry": "Au (∥ b)", "relative_intensity": 5, "raman_active": false, "kinetic_energy": "N 48%, P 48%"}, {"frequency_cm-1": 647, "symmetry": "Bg", "relative_intensity": null, "raman_active": true, "kinetic_energy": "H 88%", "motion": "turns NH groups"}, {"frequency_cm-1": 670, "symmetry": "Bu (⊥ b)", "relative_intensity": 8, "raman_active": false, "kinetic_energy": "N 80%", "motion": "shifts NH groups"}, {"frequency_cm-1": 670, "symmetry": "Ag", "relative_intensity": null, "raman_active": true, "kinetic_energy": "H 63%, N 21%, P 16%", "motion": "turns NH groups"}, {"frequency_cm-1": 694, "symmetry": "Au (∥ b)", "relative_intensity": 2, "raman_active": false, "kinetic_energy": "N 50%, P 44%"}, {"frequency_cm-1": 736, "symmetry": "Ag", "relative_intensity": null, "raman_active": true, "kinetic_energy": "P 67%, N 25%"}, {"frequency_cm-1": 758, "symmetry": "Bg", "relative_intensity": null, "raman_active": true, "kinetic_energy": "N 62%, P 33%"}, {"frequency_cm-1": 790, "symmetry": "Bg", "relative_intensity": null, "raman_active": true, "kinetic_energy": "N 59%, P 34%", "motion": "shifts NH groups"}, {"frequency_cm-1": 798, "symmetry": "Ag", "relative_intensity": null, "raman_active": true, "kinetic_energy": "P 59%, N 38%", "motion": "stretches P–N"}, {"frequency_cm-1": 825, "symmetry": "Bu (⊥ b)", "relative_intensity": 14, "raman_active": false, "kinetic_energy": "P 64%, N 33%", "motion": "stretches P–N"}, {"frequency_cm-1": 831, "symmetry": "Bu (⊥ b)", "relative_intensity": 49, "raman_active": false, "kinetic_energy": "P 51%, N 46%", "motion": "stretches P–N"}, {"frequency_cm-1": 832, "symmetry": "Au (∥ b)", "relative_intensity": 0, "raman_active": false, "kinetic_energy": "P 58%, N 41%", "motion": "stretches P–N"}, {"frequency_cm-1": 841, "symmetry": "Bg", "relative_intensity": null, "raman_active": true, "kinetic_energy": "P 53%, N 44%", "motion": "stretches P–N"}, {"frequency_cm-1": 846, "symmetry": "Au (∥ b)", "relative_intensity": 10, "raman_active": false, "kinetic_energy": "P 57%, N 37%", "motion": "stretches P–N"}, {"frequency_cm-1": 851, "symmetry": "Ag", "relative_intensity": null, "raman_active": true, "kinetic_energy": "P 62%, N 27%", "motion": "stretches P–N"}, {"frequency_cm-1": 889, "symmetry": "Bu (⊥ b)", "relative_intensity": 26, "raman_active": false, "kinetic_energy": "N 66%, P 18%, H 16%", "motion": "shifts NH groups"}, {"frequency_cm-1": 891, "symmetry": "Ag", "relative_intensity": null, "raman_active": true, "kinetic_energy": "N 64%, P 29%", "motion": "shifts NH groups"}, {"frequency_cm-1": 905, "symmetry": "Bg", "relative_intensity": null, "raman_active": true, "kinetic_energy": "N 62%, P 22%, H 17%", "motion": "shifts NH groups"}, {"frequency_cm-1": 908, "symmetry": "Ag", "relative_intensity": null, "raman_active": true, "kinetic_energy": "N 62%, P 27%", "motion": "shifts NH groups"}, {"frequency_cm-1": 910, "symmetry": "Au (∥ b)", "relative_intensity": 13, "raman_active": false, "kinetic_energy": "P 64%, N 28%", "motion": "stretches P–N"}, {"frequency_cm-1": 924, "symmetry": "Bu (⊥ b)", "relative_intensity": 47, "raman_active": false, "kinetic_energy": "N 68%, H 18%", "motion": "shifts NH groups"}, {"frequency_cm-1": 926, "symmetry": "Au (∥ b)", "relative_intensity": 46, "raman_active": false, "kinetic_energy": "N 65%, P 23%", "motion": "shifts NH groups"}, {"frequency_cm-1": 950, "symmetry": "Bg", "relative_intensity": null, "raman_active": true, "kinetic_energy": "N 62%, P 22%, H 16%", "motion": "shifts NH groups"}, {"frequency_cm-1": 978, "symmetry": "Ag", "relative_intensity": null, "raman_active": true, "kinetic_energy": "N 57%, P 32%", "motion": "stretches P–N"}, {"frequency_cm-1": 989, "symmetry": "Au (∥ b)", "relative_intensity": 0, "raman_active": false, "kinetic_energy": "N 57%, P 22%, H 21%", "motion": "shifts NH groups"}, {"frequency_cm-1": 1178, "symmetry": "Bu (⊥ b)", "relative_intensity": 46, "raman_active": false, "kinetic_energy": "N 86%", "motion": "stretches P–N"}, {"frequency_cm-1": 1193, "symmetry": "Bg", "relative_intensity": null, "raman_active": true, "kinetic_energy": "N 81%, P 19%", "motion": "stretches P–N"}, {"frequency_cm-1": 1217, "symmetry": "Ag", "relative_intensity": null, "raman_active": true, "kinetic_energy": "N 77%, P 21%", "motion": "stretches P–N"}, {"frequency_cm-1": 1232, "symmetry": "Au (∥ b)", "relative_intensity": 68, "raman_active": false, "kinetic_energy": "N 78%, P 18%", "motion": "stretches P–N"}, {"frequency_cm-1": 1277, "symmetry": "Bu (⊥ b)", "relative_intensity": 2, "raman_active": false, "kinetic_energy": "H 73%, N 26%", "motion": "turns NH groups"}, {"frequency_cm-1": 1280, "symmetry": "Bg", "relative_intensity": null, "raman_active": true, "kinetic_energy": "H 60%, N 36%", "motion": "turns NH groups"}, {"frequency_cm-1": 1300, "symmetry": "Bg", "relative_intensity": null, "raman_active": true, "kinetic_energy": "H 75%, N 23%", "motion": "turns NH groups"}, {"frequency_cm-1": 1307, "symmetry": "Bu (⊥ b)", "relative_intensity": 100, "raman_active": false, "kinetic_energy": "N 66%, H 26%", "motion": "stretches P–N"}, {"frequency_cm-1": 1311, "symmetry": "Ag", "relative_intensity": null, "raman_active": true, "kinetic_energy": "H 81%, N 18%", "motion": "turns NH groups"}, {"frequency_cm-1": 1321, "symmetry": "Bu (⊥ b)", "relative_intensity": 37, "raman_active": false, "kinetic_energy": "H 58%, N 39%", "motion": "turns NH groups"}, {"frequency_cm-1": 1327, "symmetry": "Au (∥ b)", "relative_intensity": 13, "raman_active": false, "kinetic_energy": "H 79%, N 18%", "motion": "turns NH groups"}, {"frequency_cm-1": 1342, "symmetry": "Ag", "relative_intensity": null, "raman_active": true, "kinetic_energy": "H 77%, N 19%", "motion": "turns NH groups"}, {"frequency_cm-1": 1348, "symmetry": "Bg", "relative_intensity": null, "raman_active": true, "kinetic_energy": "N 70%, H 21%", "motion": "stretches P–N"}, {"frequency_cm-1": 1356, "symmetry": "Au (∥ b)", "relative_intensity": 0, "raman_active": false, "kinetic_energy": "H 71%, N 23%", "motion": "turns NH groups"}, {"frequency_cm-1": 1385, "symmetry": "Bg", "relative_intensity": null, "raman_active": true, "kinetic_energy": "N 79%, P 17%", "motion": "stretches P–N"}, {"frequency_cm-1": 1409, "symmetry": "Bu (⊥ b)", "relative_intensity": 20, "raman_active": false, "kinetic_energy": "N 78%, P 19%", "motion": "stretches P–N"}, {"frequency_cm-1": 3449, "symmetry": "Ag", "relative_intensity": null, "raman_active": true, "kinetic_energy": "H 93%", "motion": "stretches N–H"}, {"frequency_cm-1": 3450, "symmetry": "Bg", "relative_intensity": null, "raman_active": true, "kinetic_energy": "H 93%", "motion": "stretches N–H"}, {"frequency_cm-1": 3458, "symmetry": "Au (∥ b)", "relative_intensity": 0, "raman_active": false, "kinetic_energy": "H 93%", "motion": "stretches N–H"}, {"frequency_cm-1": 3460, "symmetry": "Bu (⊥ b)", "relative_intensity": 44, "raman_active": false, "kinetic_energy": "H 93%", "motion": "stretches N–H"}, {"frequency_cm-1": 3480, "symmetry": "Ag", "relative_intensity": null, "raman_active": true, "kinetic_energy": "H 93%", "motion": "stretches N–H"}, {"frequency_cm-1": 3482, "symmetry": "Au (∥ b)", "relative_intensity": 8, "raman_active": false, "kinetic_energy": "H 93%", "motion": "stretches N–H"}, {"frequency_cm-1": 3484, "symmetry": "Bg", "relative_intensity": null, "raman_active": true, "kinetic_energy": "H 93%", "motion": "stretches N–H"}, {"frequency_cm-1": 3490, "symmetry": "Bu (⊥ b)", "relative_intensity": 10, "raman_active": false, "kinetic_energy": "H 93%", "motion": "stretches N–H"}]}, "structure": {"cell": {"a": 7.924, "b": 4.845, "c": 8.207, "beta": 108.64}, "sites": [["P", "4g", 0.182, 0.1884, 0.3824], ["P", "4g", 0.3177, 0.2934, 0.7679], ["N", "2e", 0, 0.2797, 0.25], ["N", "2f", 0.5, 0.8022, 0.25], ["N", "4g", 0.1654, 0.2832, 0.5726], ["N", "4g", 0.245, 0.1246, 0.8976], ["N", "4g", 0.3382, 0.3805, 0.3401], ["H", "4g", 0.0374, 0.3053, 0.5716], ["H", "4g", 0.46, 0.2909, 0.3677]], "relaxed_in": "r²SCAN", "starting_structure": "a calculated one from the Materials Project"}, "ground_state": {"method": "r²SCAN", "program": "dft", "energy_above_hull_meV_per_atom": 9, "magnetic_order": "none"}, "notes_on_the_results": {"notes": ["The Born charges, as means over directions and each element's atoms, are 3.97 for P, −2.18 for N and 0.39 for H. A line's dipole needn't follow from the mean Born charges, since their principal values run from −4.26 to −1.25 for N.", "The remaining notes are on the crystal's structure and ground state.", "The crystal lies 9 meV per atom above another structure of this formula, one from the Materials Project in space group P2_12_12_1."]}, "run_times": {"this_property": ["r²SCAN DFPT Γ-point phonons, permittivity and Born charges with their ground state (32 atoms, 32 k-points, further k-points of its own for the field's response): 70 s on 16 vCPUs (Intel Xeon)."]}}